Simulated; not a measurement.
{"title": "A matched pair for the selective deposition of HfO₂: Hf(NEtMe)₄, with EtOH as the inhibitor, on Cu(111) and on HfO₂", "precursor": "Hf(NEtMe)₄ [tetrakis(ethylmethylamido)hafnium]", "inhibitor": "EtOH [ethanol]", "co-reactant": "H₂O [water]", "series": ["Selective deposition: each precursor, after EtOH [ethanol], on two surfaces. The first is bare Cu(111), and the second is amorphous HfO₂ with 6.7 OH per nm²", "Selective deposition: Hf(NEtMe)₄ [tetrakis(ethylmethylamido)hafnium], after each inhibitor, on two surfaces. The first is bare Cu(111), and the second is amorphous HfO₂ with 6.7 OH per nm²"], "method": "Plane-wave PAW DFT, on periodic slabs. Learned potentials quenched any glass and proposed the poses and paths, and r²SCAN+rVV10 refined the lowest, so it gives the structures, bond lengths and charges. The other functionals' energies are single points on those structures, with hybrids only where the slab has a gap. A lower pose or path may exist, and only a few sorts of first reaction were searched. On a layer those were up to three sorts at what is left of the surface, and one attack on the inhibitor.", "known_errors": "Such calculations failed our test of whether they predict a measured selectivity. A kinetic rule, which we fixed beforehand, turned their energies into a call of growth on one surface, on the other, or with no selectivity. It was right for 22 of 50 published cases (44%), where always saying “no selectivity” is right for 25. Of the 25 selective cases it got 6 and had 3 backwards, and it called 9 of the other 25 selective. Where all the functionals agreed it was right for 19 of 38. On 24 further cases it got 11, as does that same guess. This tests the slabs, the energies and that rule together, and says nothing of any one energy's accuracy. The simpler comparisons of rates that are given here weren't tested themselves, and neither they nor the methods' agreement should be read as a forecast of whether or where a film grows. Each surface is one small, ideal patch, which is taken to stay as it is. A rate is that of the most reactive site that was found, however scarce, so a face with few such sites can seem as reactive as one with many. Steps, grain boundaries, dirt, later reactions, the precursor's decomposition in the gas and the growth of nuclei are left out, so a ratio of first steps' rates isn't a film's selectivity. This method's transition states missed our check against measurements: r²SCAN+rVV10 put 18 of 19, mostly of small molecules on silicon and metals, lower against the gas than experiments do, and was off by 0.38 eV on average (76% of their mean size, or 3.7 decades in a rate at 250 °C), and rev-vdW-DF2 by 0.30 eV (59%). A second check judged r²SCAN+rVV10's mean errors by pass marks that we fixed beforehand. Its measurements are mostly of small molecules, and its desorptions mostly of weakly bound ones, near 200 K. The 55 free-energy barriers to desorption from metals were 22% off, mostly too high, which passes, but is no better than guessing one value for all (rev-vdW-DF2 was 30% off, mostly too low, and misses). Without Au and Ag r²SCAN+rVV10's error is 32%, which would miss. The 31 on bare oxides and graphite were 18% off, which passes (rev-vdW-DF2 was 29% off, and misses). The 20 prefactors of desorption were 1.5 decades off, mostly too high, which only just passes, but is no better than guessing one value for all. The 16 free-energy barriers to a first reaction on metals were 26% off, mostly too low, which misses (rev-vdW-DF2 was 26% off, mostly too low, and misses). The 14 free-energy barriers to a layer's decomposition on metals were 51% off, mostly too high, which misses, and is no better than guessing one value for all (rev-vdW-DF2 was 50% off, and misses). The worst was four times too high, in a perfect layer that left its fragments no free site, and 3 more layers gave no value. The 10 chances that a precursor reacts at a collision were 4.2 decades off, too high in 8, which misses, and is no better than guessing one value for all (rev-vdW-DF2 was 4.0 decades off, too high in 8, and misses). About half of those references are our estimates from the dose that saturates a face, whereas the calculation is for its best site. The 12 chances that H₂ or CH₄ reacts at a collision with a metal were 1.6 decades off, too high in 12, which passes (rev-vdW-DF2 was 1.0 decades off, too high in 10, and passes). The 43 full layers' densities were 27% off, which misses. On metals the outcome was right for 42 of 43 molecules that react on heating, and 18 of 27 that leave whole, which misses. Another 5 of its slowest cases hadn't ended. No rate was checked for a precursor of Mo, Ru or Hf, on a native oxide, or for any precursor on a layer.", "definitions": "Energies are electronic ones, in eV, with no zero-point term. A binding energy, a top and a reaction energy count from the surface and the molecule apart, and are negative where they lie lower. A reaction's top is its highest saddle, or what stands in for one, and its products may lie higher still. Its barrier is that top above the whole molecule's bound state, as it's given. No barrier was searched between that state and the gas or a path's start, so the desorption barrier is taken as the binding's size. A reaction's values are those of the site where its path was followed, and its product may lie lower at another. A table of the fastest reaction's rates takes each method's own fastest at each temperature. But on a layer each reaction's way in from the gas was followed too, and gives the top where it's the harder step. A layer's loss counts from the intact layer, with any co-reactant apart. It's that of one of the better-held molecules, so a weaker one may go sooner, and the last ones later. A method that has no value for it is given r²SCAN+rVV10's in the fates. Those and the uptakes are a freshly dosed layer's, before any co-reactant. A star marks what is bound to the surface, and ·H a molecule or ligand that has taken up a hydrogen.", "rates": {"about": "Rates are by transition-state theory, from each named method's energies on r²SCAN+rVV10's structures, with a value for each temperature. The spread is the range of the methods' logarithms. rev-vdW-DF2 and optB88-vdW are close kin, so their agreement shows little. Gases are ideal, with their translation, rigid rotation, symmetry number and spin. Calculated vibrations are r²SCAN+rVV10's harmonic ones, of the whole molecule and of the surface's light atoms that it engages. A small imaginary one counts as real, and any under 50 cm⁻¹ is raised to that. Estimated vibrations come from a rule of ours, which turns a gas's rigid motions into soft vibrations and is fitted to calculated ones, so their prefactors are only typical ones. On 919 calculated states, most of them outside that fit, it misses the free energy's thermal part by 12% on average (about 13-fold in a rate at 280 °C), and by far more with bulky ligands, so it's shifted to match a like calculated state where there is one. For a bulky precursor that is bonded or reacting on an insulator's layer, that shift instead comes from fits of ours to how tightly its structure is held, made on about 4,000 calculated states. With each face left out in turn, they miss those states' thermal part by 5% on average (about threefold in a rate at 250 °C). They're less sure in the most crowded states, and at a top that is no saddle. On a conductor's layer the same fits are used, and are less sure, since they were made on insulators. They're corrected there by half of their mean miss on the clean face, for that precursor or else for others. Every site is taken to cover 0.2 nm², to match the calculated one, to ignore its neighbours and to trap each molecule that strikes it while it's empty. Desorption follows from that by detailed balance. “At once” marks a constant over kT/h, about 10¹³ s⁻¹, where this theory fails and no spread is given. A reaction's rate is how fast an unreacted site is converted for good, if that were its only reaction. A product can fall back until its by-product leaves, or until a further step uses it up, which is assumed to take a second. Only the time that a site spends unreacted is counted, so a rate can exceed that step's. A layer's group that leaves as a molecule counts as lost only once it's in the gas. An H atom that splits off an arriving molecule on a metal is assumed not to return. The rate includes the wait for a molecule, so it can't exceed the collisions, and methods that all reach that limit may still differ on the barrier. Tunnelling, other conformers and a weakly bound molecule's free gliding are left out, so the spread isn't the whole error. These are single steps on an ideal face, and not rates of growth.", "celsius": [150, 250, 350], "pressures_Pa": {"precursor": 10, "inhibitor": 100, "co-reactant": 100}}, "surfaces": {"Cu(111)": {"is": "bare Cu(111)", "work_function_eV": {"r²SCAN+rVV10": 4.94}}, "HfO₂": {"is": "amorphous HfO₂ with 6.7 OH per nm²", "note": "This is one patch of 1.2 nm² of one glass, whose sites differ from each other and from other patches'.", "slab's_band_edges_from_the_vacuum_eV": {"r²SCAN+rVV10": {"highest_filled": -5.69, "lowest_empty": -1.4}, "HSE06-D3(BJ)": {"highest_filled": -6.39, "lowest_empty": -1.07}}}}, "precursor_on_the_clean_surfaces": {"Cu(111)": {"cell": "1.48 nm², 108 atoms before the gas, 3×3 k-points and 510 eV", "whole_molecule": {"held_by": "3 bonds between its Hf and the face's Cu and 2 bonds between its N and the face's Cu", "shortest_distances_Å": {"its Hf to the face's Cu": 3.02, "its N to the face's Cu": 2.22}, "its_most_stretched_bond": "Hf–N, by 4%", "bader_charge_of_the_bound_molecule_e": 0.11, "binding_energy_eV": {"r²SCAN+rVV10": -1.93, "rev-vdW-DF2": -1.32, "optB88-vdW": -1.54, "spread": "0.61 eV (32%)"}, "vibrations": "calculated", "desorption": {"log10_prefactor_per_second_at_250_C": 21.7, "log10_rate_constant_per_second": {"r²SCAN+rVV10": [-0.3, 3.9, 6.7], "rev-vdW-DF2": [6.9, 9.7, 11.6], "optB88-vdW": [4.3, 7.7, 9.9], "spread": [7.2, 5.8, 4.9]}}}, "fastest_reaction_by_r²SCAN+rVV10_at_250_C": {"equation": "Hf(NEtMe)₄ → C₁₂H₃₁HfN₄* + H*, by C–H scission", "doubts": ["Some of these results are doubtful; see the notes after them."], "sort": "scission of one of its C–H bonds", "lengths_at_its_top_Å": {"C–H, parting": 1.64}, "bader_charge_of_the_gas's_atoms_at_its_end_e": 0.3, "vibrations": "calculated and estimated", "log10_prefactor_per_second_at_250_C": 13.6, "notes_on_the_results": {"doubts": ["By r²SCAN+rVV10 at 250 °C its H could return within a second, so its rate holds only if that H is carried off."]}}, "other_reactions": [{"equation": "Hf(NEtMe)₄ → Hf(NEtMe)₃* + NEtMe*", "doubts": ["Some of these results are doubtful; see the notes after them."], "notes_on_the_results": {"doubts": ["At 250 °C its product mostly falls back.", "Its reaction energy is that of a lower form of the product, to which no way was calculated."]}}]}, "HfO₂": {"cell": "1.19 nm², 105 atoms before the gas, 1×1 k-points and 540 eV", "doubts": ["Some of these results are doubtful; see the notes after them."], "whole_molecule": {"held_by": "1 bond between its Hf and the face's O, 1 bond between its N and the face's Hf and 1 hydrogen bond between its N and the face's H", "shortest_distances_Å": {"its Hf to the face's O": 2.15, "its N to the face's Hf": 2.41, "its N to the face's H": 1.9}, "its_most_stretched_bond": "Hf–N, by 13%", "bader_charge_of_the_bound_molecule_e": 0.06, "binding_energy_eV": {"r²SCAN+rVV10": -2.19, "rev-vdW-DF2": -1.8, "optB88-vdW": -2.23, "HSE06-D3(BJ)": -2.26, "ωB97M-V": -2.36, "spread": "0.56 eV (26%)"}, "vibrations": "calculated", "desorption": {"log10_prefactor_per_second_at_250_C": 23.3, "log10_rate_constant_per_second": {"r²SCAN+rVV10": [-1.6, 3.2, 6.4], "rev-vdW-DF2": [3.2, 7.0, 9.6], "optB88-vdW": [-2.0, 2.9, 6.1], "HSE06-D3(BJ)": [-2.3, 2.6, 5.9], "ωB97M-V": [-3.5, 1.6]}}}, "fastest_reaction_by_r²SCAN+rVV10_at_250_C": {"equation": "O–H* + Hf(NEtMe)₄ → O–Hf(NEtMe)₃* + HNEtMe", "doubts": ["Some of these results are doubtful; see the notes after them."], "sort": "exchange of its NEtMe with the face's O–H", "lengths_at_its_top_Å": {"O–H, parting": 1.12, "H–N, forming": 1.46, "Hf–O, forming": 2.67}, "reaction_energy_with_the_by_product_in_the_gas_eV": {"r²SCAN+rVV10": -2.32, "rev-vdW-DF2": -1.95, "optB88-vdW": -2.33, "HSE06-D3(BJ)": -2.55, "ωB97M-V": -2.5, "spread": "0.60 eV (26%)"}, "vibrations": "calculated", "log10_prefactor_per_second_at_250_C": 12.3, "notes_on_the_results": {"doubts": ["On its path the molecule comes near its periodic image, so the values include that contact."]}}, "other_reactions": [{"equation": "Hf(NEtMe)₄ → HfC₁₂H₃₂N₄(H)*, with what it took from the face in brackets", "doubts": ["Its top is the highest structure on the lowest way through all that DFT's search calculated, and may be no true saddle."]}, {"equation": "Hf(NEtMe)₄ → Hf(NEtMe)₃* + NEtMe*", "notes_on_the_results": {"doubts": ["At 250 °C its product mostly falls back."]}}], "notes_on_the_results": {"doubts": ["The bound molecule comes within 2.6 Å of its periodic image, so its energy includes that contact.", "The face has rearranged under the bound molecule, in that 1 of its Hf–O bonds parted. The binding includes that, and no barrier to it was searched for."]}}}, "inhibitor_on_the_clean_surfaces": {"Cu(111)": {"cell": "0.88 nm², 64 atoms before the gas, 4×4 k-points and 540 eV", "whole_molecule": {"held_by": "1 bond between its O and the face's Cu", "shortest_distances_Å": {"its O to the face's Cu": 2.19}, "bader_charge_of_the_bound_molecule_e": 0.0, "binding_energy_eV": {"r²SCAN+rVV10": -0.65, "rev-vdW-DF2": -0.46, "optB88-vdW": -0.53, "spread": "0.19 eV (29%)"}, "vibrations": "calculated", "desorption": {"log10_prefactor_per_second_at_250_C": 15.9, "log10_rate_constant_per_second": {"r²SCAN+rVV10": [9.3, 10.6, 11.4], "rev-vdW-DF2": [11.5, 12.3, 12.9], "optB88-vdW": [10.6, 11.7, 12.3], "spread": [2.2, 1.7, 1.5]}}}, "fastest_reaction_by_r²SCAN+rVV10_at_250_C": {"equation": "EtOH → OEt* + H*, by O–H scission", "doubts": ["Some of these results are doubtful; see the notes after them."], "sort": "scission of its O–H bond", "lengths_at_its_top_Å": {"O–H, parting": 1.39}, "bader_charge_of_the_gas's_atoms_at_its_end_e": -0.89, "reaction_energy_eV": {"r²SCAN+rVV10": -0.92, "rev-vdW-DF2": -0.46, "optB88-vdW": -0.5, "spread": "0.46 eV (50%)"}, "vibrations": "calculated", "log10_prefactor_per_second_at_250_C": 12.9, "notes_on_the_results": {"doubts": ["By r²SCAN+rVV10 at 250 °C its H could return within a second, so its rate holds only if that H is carried off.", "Its reaction energy is that of a lower form of the product, to which no way was calculated."]}}, "other_reactions": [{"equation": "EtOH → C₂H₅O* + H*, by C–H scission", "doubts": ["Some of these results are doubtful; see the notes after them."], "r²SCAN+rVV10": {"reaction_energy_eV": 0.14}, "notes_on_the_results": {"doubts": ["Its reaction energy is that of a lower form of the product, to which no way was calculated."]}}]}, "HfO₂": {"cell": "1.19 nm², 105 atoms before the gas, 1×1 k-points and 540 eV", "whole_molecule": {"held_by": "1 bond between its O and the face's Hf and 1 hydrogen bond between its H and the face's O", "shortest_distances_Å": {"its O to the face's Hf": 2.28, "its H to the face's O": 1.73}, "its_most_stretched_bond": "O–H, by 4%", "bader_charge_of_the_bound_molecule_e": 0.01, "binding_energy_eV": {"r²SCAN+rVV10": -1.2, "rev-vdW-DF2": -1.04, "optB88-vdW": -1.2, "HSE06-D3(BJ)": -1.16, "ωB97M-V": -1.21, "spread": "0.17 eV (14%)"}, "vibrations": "calculated", "desorption": {"log10_prefactor_per_second_at_250_C": 17.5, "log10_rate_constant_per_second": {"r²SCAN+rVV10": [4.4, 7.0, 8.6], "rev-vdW-DF2": [6.4, 8.5, 10.0], "optB88-vdW": [4.5, 7.0, 8.7], "HSE06-D3(BJ)": [4.9, 7.3, 9.0], "ωB97M-V": [4.4, 6.9, 8.6], "spread": [2.0, 1.6, 1.4]}}}, "fastest_reaction_by_r²SCAN+rVV10_at_250_C": {"equation": "OH* + EtOH → OEt* + H₂O", "sort": "condensation of its O–H with the face's O–H group", "lengths_at_its_top_Å": {"O–H, parting": 1.18, "H–O, forming": 1.24, "Hf–O, forming": 2.22}, "reaction_energy_with_the_by_product_in_the_gas_eV": {"r²SCAN+rVV10": -0.07, "rev-vdW-DF2": -0.04, "optB88-vdW": -0.09, "HSE06-D3(BJ)": -0.12, "ωB97M-V": -0.05, "spread": "0.08 eV"}, "desorption_barrier_of_the_by_product_eV": {"r²SCAN+rVV10": 0.97, "rev-vdW-DF2": 0.82, "optB88-vdW": 0.91, "HSE06-D3(BJ)": 0.85, "ωB97M-V": 0.98, "spread": "0.16 eV (16%)"}, "vibrations": "calculated", "log10_prefactor_per_second_at_250_C": 13.0}, "other_reactions": [{"equation": "EtOH → OEt* + H*, by O–H scission", "r²SCAN+rVV10": {"reaction_energy_eV": -1.04}, "notes_on_the_results": {"doubts": ["At 250 °C its product mostly falls back."]}}]}}, "inhibitor_layers": {"Cu(111)": {"form": "a layer of C₂H₅O from EtOH, held by O–Cu bonds (EtOH → C₂H₅O* + ½ H₂)", "molecules_in_the_cell": 7, "height_Å": 4.3, "bonds_to_the_face": {"O–Cu": {"for_each_molecule": 3.0, "mean_Å": 2.03}}, "share_of_the_face_hidden_from_above": 0.85, "widest_opening_from_above_Å": 1.5, "widest_opening_with_one_missing_Å": 2.9, "energy_of_adding_the_first_eV": {"r²SCAN+rVV10": -0.61, "rev-vdW-DF2": -0.32, "optB88-vdW": -0.41, "spread": "0.29 eV (48%)"}, "loss_by_heat": {"equation": "C₂H₅O* → C₂H₄O + H*", "reaction_energy_with_the_by_product_in_the_gas_eV": {"r²SCAN+rVV10": 1.18, "rev-vdW-DF2": 0.93, "optB88-vdW": 1.08, "spread": "0.25 eV (21%)"}, "vibrations": "calculated", "log10_rate_per_molecule_per_second": {"r²SCAN+rVV10": [2.8, 4.9, 6.3], "rev-vdW-DF2": [3.7, 5.6, 6.9], "optB88-vdW": [3.3, 6.6]}}, "loss_by_H₂O": {"equation": "C₂H₅O* + H₂O → EtOH + OH*", "doubts": ["Some of these results are doubtful; see the notes after them."], "reaction_energy_with_the_by_product_in_the_gas_eV": {"r²SCAN+rVV10": 0.48, "rev-vdW-DF2": 0.4, "optB88-vdW": 0.47, "spread": "0.08 eV (17%)"}, "vibrations": "calculated", "log10_rate_per_molecule_per_second": {"r²SCAN+rVV10": [1.3, 2.4, 2.9], "rev-vdW-DF2": [2.3, 3.0, 3.1], "optB88-vdW": [1.5, 2.5, 3.1], "spread": [1.0, 0.6, 0.2]}, "notes_on_the_results": {"doubts": ["This is of H₂O's binding. The face has rearranged under the bound molecule, in that 2 of its Cu–O bonds parted. The binding includes that, and no barrier to it was searched for."]}}}, "HfO₂": {"form": "a layer of C₂H₅O from EtOH, held by O–Hf bonds, in place of some of the face's OH (EtOH + OH* → C₂H₅O* + H₂O)", "molecules_in_the_cell": 7, "molecules_per_nm2": 5.9, "height_Å": 2.4, "bonds_to_the_face": {"O–Hf": {"for_each_molecule": 1.7, "mean_Å": 2.14}}, "share_of_the_face_hidden_from_above": 0.85, "widest_opening_from_above_Å": 3.0, "widest_opening_with_one_missing_Å": 3.3, "face's_protons_left_in_the_cell": {"O–H": 1}, "energy_of_adding_the_first_eV": {"r²SCAN+rVV10": -0.16, "rev-vdW-DF2": -0.15, "optB88-vdW": -0.19, "HSE06-D3(BJ)": -0.18, "ωB97M-V": -0.16, "spread": "0.04 eV (25%)"}, "loss_by_heat": {"equation": "C₂H₅O* + H* → EtOH", "reaction_energy_with_the_by_product_in_the_gas_eV": {"r²SCAN+rVV10": 1.13, "rev-vdW-DF2": 0.88, "optB88-vdW": 1.02, "HSE06-D3(BJ)": 1.08, "ωB97M-V": 1.12, "spread": "0.25 eV (22%)"}, "vibrations": "calculated", "log10_rate_per_molecule_per_second": {"r²SCAN+rVV10": [5.6, 8.0, 9.4], "rev-vdW-DF2": [8.4, 9.7, 10.4], "optB88-vdW": [6.9, 10.0], "HSE06-D3(BJ)": [6.2, 8.4, 9.5], "ωB97M-V": [5.7, 9.1]}, "notes_on_the_results": {"doubts": ["The step C₂H₅O* + H* → EtOH uses up a cell's 1 remaining acidic H, so by itself it can take at most 1 of its 7 molecules, and only thins the layer."]}}, "loss_by_H₂O": {"equation": "C₂H₅O* + H₂O → EtOH + OH*", "reaction_energy_with_the_by_product_in_the_gas_eV": {"r²SCAN+rVV10": 0.16, "rev-vdW-DF2": 0.16, "optB88-vdW": 0.26, "HSE06-D3(BJ)": 0.21, "ωB97M-V": 0.21, "spread": "0.10 eV (62%)"}, "vibrations": "calculated", "log10_rate_per_molecule_per_second": {"r²SCAN+rVV10": [3.8, 5.2, 5.0], "rev-vdW-DF2": [4.8, 4.5, 4.1], "optB88-vdW": [3.3, 4.5, 4.5], "HSE06-D3(BJ)": [4.3, 4.2, 3.9], "ωB97M-V": [3.2, 4.5]}}}}, "precursor_on_a_full_layer": {"Cu(111)": {"note": "These take the layer as given, though r²SCAN+rVV10 doesn't show it to stay at 150 or 250 or 350 °C.", "cell": "1.48 nm², with 164 atoms in the slab and its layer, 2×2 k-points and a cutoff of 540 eV", "whole_molecule": {"held_by": "no bond or hydrogen bond, going by distances", "shortest_distances_Å": {"its N to an inhibitor's H": 2.55}, "height_of_its_Hf_above_the_undisturbed_layer's_highest_heavy_atom_Å": 4.1, "bader_charge_of_the_bound_molecule_e": 0.01, "binding_energy_eV": {"r²SCAN+rVV10": -0.73, "rev-vdW-DF2": -0.63, "optB88-vdW": -0.97, "spread": "0.34 eV (47%)"}, "vibrations": "estimated", "desorption": {"log10_rate_constant_per_second": {"r²SCAN+rVV10": ["at once", "at once", "at once"], "rev-vdW-DF2": ["at once", "at once", "at once"], "optB88-vdW": [12.2, "at once"]}}}, "other_reactions": [{"equation": "Hf(NEtMe)₄ → C₁₂H₃₁HfN₄* + H*, by C–H scission", "doubts": ["Some of these results are doubtful; see the notes after them."], "notes_on_the_results": {"doubts": ["Its saddle wasn't followed down to the reactants and the products.", "The search moved inhibitors by up to 2.4 Å across the face, and the energies include that. No barrier to those moves was calculated, so the layer may block more than this shows."]}}]}, "HfO₂": {"note": "These take the layer as given, though r²SCAN+rVV10 doesn't show it to stay at 150 or 250 or 350 °C.", "cell": "1.19 nm², with 147 atoms in the slab and its layer, 1×1 k-points and a cutoff of 540 eV", "doubts": ["Some of these results are doubtful; see the notes after them."], "not_searched": ["The clean face's reaction Hf(NEtMe)₄ → Hf(NEtMe)₃* + NEtMe* wasn't searched here.", "The products of a reaction in which the face's O–H bond parts didn't keep their bonds as DFT relaxed them."], "whole_molecule": {"held_by": "no bond or hydrogen bond, going by distances", "shortest_distances_Å": {"its H to an inhibitor's H": 2.14}, "height_of_its_Hf_above_the_undisturbed_layer's_highest_heavy_atom_Å": 1.6, "bader_charge_of_the_bound_molecule_e": 0.01, "binding_energy_eV": {"r²SCAN+rVV10": -0.94, "rev-vdW-DF2": -0.84, "optB88-vdW": -1.29, "HSE06-D3(BJ)": -1.02, "ωB97M-V": -1.08, "spread": "0.45 eV (48%)"}, "vibrations": "estimated", "desorption": {"log10_prefactor_per_second_at_250_C": 20.4, "log10_rate_constant_per_second": {"r²SCAN+rVV10": [10.6, 12.5, "at once"], "rev-vdW-DF2": [11.8, "at once", "at once"], "optB88-vdW": [6.3, 9.1, 10.9], "HSE06-D3(BJ)": [9.6, 11.7, 13.1], "ωB97M-V": [11.1, 12.6]}}}, "notes_on_the_results": {"doubts": ["The bound precursor comes within 2.9 Å of its periodic image, so its energy includes that contact."]}}}, "precursor_on_a_layer_with_one_molecule_missing": {"Cu(111)": {"note": "These take the layer as given, though r²SCAN+rVV10 doesn't show it to stay at 150 or 250 or 350 °C.", "cell": "1.48 nm², with 156 atoms in the slab and its layer, 2×2 k-points and a cutoff of 540 eV", "whole_molecule": {"held_by": "no bond or hydrogen bond, going by distances", "shortest_distances_Å": {"its H to the face's Cu": 2.65}, "height_of_its_Hf_above_the_undisturbed_layer's_highest_heavy_atom_Å": 3.0, "bader_charge_of_the_bound_molecule_e": -0.02, "binding_energy_eV": {"r²SCAN+rVV10": -0.96, "rev-vdW-DF2": -0.82, "optB88-vdW": -1.23, "spread": "0.41 eV (43%)"}, "vibrations": "estimated", "desorption": {"log10_prefactor_per_second_at_250_C": 20.4, "log10_rate_constant_per_second": {"r²SCAN+rVV10": [12.3, "at once"], "rev-vdW-DF2": [12.0, "at once", "at once"], "optB88-vdW": [7.1, 9.7, 11.4]}}}, "other_reactions": [{"equation": "Hf(NEtMe)₄ → C₁₂H₃₁HfN₄* + H*, by C–H scission", "doubts": ["Some of these results are doubtful; see the notes after them."], "notes_on_the_results": {"doubts": ["Its product has a HfC₁₂H₃₁N₄ with no bond to the face or the layer. Whether that would stay wasn't calculated."]}}, {"equation": "[C₂H₅O]* + Hf(NEtMe)₄ → NEtMe* + [C₂H₅O]Hf(NEtMe)₃, where the inhibitor's group is in square brackets", "doubts": ["Some of these results are doubtful; see the notes after them."], "r²SCAN+rVV10": {"reaction_energy_with_the_by_product_in_the_gas_eV": -0.34}, "notes_on_the_results": {"doubts": ["The surface without what leaves was built afresh from the undisturbed layer, which gave a lower form than the search's own. No path to that form was searched."]}}]}, "HfO₂": {"note": "These take the layer as given, though r²SCAN+rVV10 doesn't show it to stay at 150 or 250 or 350 °C.", "cell": "1.19 nm², with 141 atoms in the slab and its layer, 1×1 k-points and a cutoff of 540 eV", "doubts": ["Some of these results are doubtful; see the notes after them."], "not_searched": ["The clean face's reaction Hf(NEtMe)₄ → Hf(NEtMe)₃* + NEtMe* wasn't searched here."], "whole_molecule": {"held_by": "no bond or hydrogen bond, going by distances", "shortest_distances_Å": {"its H to an inhibitor's H": 2.18}, "height_of_its_Hf_above_the_undisturbed_layer's_highest_heavy_atom_Å": 1.1, "bader_charge_of_the_bound_molecule_e": 0.01, "binding_energy_eV": {"r²SCAN+rVV10": -0.98, "rev-vdW-DF2": -0.85, "optB88-vdW": -1.32, "HSE06-D3(BJ)": -1.08, "ωB97M-V": -1.14, "spread": "0.47 eV (48%)"}, "vibrations": "estimated", "desorption": {"log10_prefactor_per_second_at_250_C": 20.4, "log10_rate_constant_per_second": {"r²SCAN+rVV10": [10.1, 12.1, "at once"], "rev-vdW-DF2": [11.6, "at once", "at once"], "optB88-vdW": [6.0, 8.8, 10.7], "HSE06-D3(BJ)": [9.0, 11.2, 12.6], "ωB97M-V": [8.2, 10.6, 12.2], "spread": [5.6, null, null]}}}, "fastest_reaction_by_r²SCAN+rVV10_at_250_C": {"equation": "Hf(NEtMe)₄ → HfC₁₂H₃₂N₄(H)*, with what it took from the face in brackets", "doubts": ["Some of these results are doubtful; see the notes after them."], "sort": "a reaction in which the face's O–H bond parts", "lengths_at_its_top_Å": {"O–H, parting": 1.2, "N–H, forming": 1.3}, "vibrations": "calculated and estimated", "log10_prefactor_per_second_at_250_C": 12.0, "notes_on_the_results": {"doubts": ["By r²SCAN+rVV10 at 250 °C its product mostly falls back, so its rate rests on the assumed further step, and would be higher if that is quicker.", "Its saddle wasn't followed down to the reactants and the products.", "Its product has a HfC₁₂H₃₃N₄ with no bond to the face or the layer. Whether that would stay wasn't calculated.", "Other bonds changed too, or an inhibitor was pushed up, and the energies include that."]}}, "other_reactions": [{"equation": "O–H* + Hf(NEtMe)₄ → O–Hf(NEtMe)₃* + HNEtMe", "doubts": ["Some of these results are doubtful; see the notes after them."], "r²SCAN+rVV10": {"reaction_energy_with_the_by_product_in_the_gas_eV": 0.26}, "notes_on_the_results": {"doubts": ["Other bonds changed too, or an inhibitor was pushed up, and the energies include that."]}}], "notes_on_the_results": {"doubts": ["The bound precursor comes within 2.8 Å of its periodic image, so its energy includes that contact."]}}}, "comparison": {"about": "These are calculated steps on ideal slabs, and no forecast of whether or where a film grows, even where the methods agree. A rule that we built on such steps called 22 of 50 published cases of selective deposition rightly (44%), where always saying “no selectivity” gets 25. What follows comes from the same states as the rates above. The precursor's uptake is how often an empty site gains it for at least a second. Where the bound molecule stays that long, every collision is assumed to count, less any that a calculated saddle before that state turns back. Otherwise it's the collisions times the chance of its likeliest reaction that leaves its central atom there. It has a range where a product can fall back or carry that atom off, or where the whole molecule, if it ignored its neighbours, would fill most sites but leaves within a second, as the further step that uses that state up takes a second or no time. Where r²SCAN+rVV10 has a by-product leave within that second, its calculated exit is the further step, and gives no range. By our own criterion the inhibitor stays where a lone molecule takes the layer's form within 100 s at 100 Pa, and then can't return to the gas within a second. A form that loses an H to a metal, or an acidic one to a bare metallic nitride's N or a metal's adsorbed O (whose hop to the metal is assumed), stays instead unless it's over 0.2 eV uphill in free energy, with that H adsorbed or gone as H₂ at 0.1 Pa, and always where we lack the H's energy. The layer is then taken to be complete, unless heat removes one of its molecules, or takes one over the top of a scission on a metal (other than a β hydrogen's), within a second, which may only thin it, and the precursor then has no rate. Nor has it where a form that wouldn't last crosses such a top, or loses one of two fragments other than H, sooner than it returns to the gas. Otherwise, where no form stays the surface is taken to be clean, though a few molecules may still break there, and where only another form does, whose layer wasn't calculated, the precursor has no rate. A layer is full by our own cut-off on what a further molecule gains, and a missing molecule's site is as it was before the inhibitor came. Further bonds, cross-links and reactions of a molecule's leftover ligands are left out, and only a few sorts of loss were searched. A form that has given off a by-product is assumed not to return, though on a hydroxylated oxide it might, by taking a neighbouring OH's proton.", "the_inhibitor's_fate": {"Cu(111)": {"r²SCAN+rVV10": ["reacts too slowly to stay", "thins or decomposes", "thins or decomposes"], "rev-vdW-DF2": ["reacts too slowly to stay", "doesn't stay", "doesn't stay"], "optB88-vdW": ["reacts too slowly to stay", "reacts too slowly to stay", "doesn't stay"]}, "HfO₂": {"r²SCAN+rVV10": ["is thinned by heat", "is thinned by heat", "is thinned by heat"], "rev-vdW-DF2": ["is thinned by heat", "is thinned by heat", "is thinned by heat"], "optB88-vdW": ["is thinned by heat", "is thinned by heat", "is thinned by heat"], "HSE06-D3(BJ)": ["is thinned by heat", "is thinned by heat", "is thinned by heat"], "ωB97M-V": ["is thinned by heat", "is thinned by heat", "is thinned by heat"]}}, "log10_of_the_precursor's_uptake_on_Cu(111)_over_that_on_HfO₂": {"without the inhibitor": {"r²SCAN+rVV10": [0.0, 0.0, 0.0], "rev-vdW-DF2": [0.0, -0.4, -1.5], "optB88-vdW": [0.0, 0.0, -0.3], "spread": [0.0, 0.4, 1.5]}}, "at_250_C": {"the inhibitor": "By r²SCAN+rVV10, on Cu(111) the inhibitor thins or decomposes, and on HfO₂ it is thinned by heat. On Cu(111) the layer's form lasts only if the H that it loses is carried off. On Cu(111) heat removes a better-held molecule of the layer in about 10^-5 s (C₂H₅O* → C₂H₄O + H*, +1.2 eV). What that leaves can differ from the calculated gap. On Cu(111) H₂O removes a better-held molecule of the layer in about 10^-2 s (C₂H₅O* + H₂O → EtOH + OH*, +0.5 eV). What that leaves can differ from the calculated gap. On HfO₂ heat removes a better-held molecule of the layer in about 10^-8 s (C₂H₅O* + H* → EtOH, +1.1 eV), but that uses up the acidic H, and so only thins it. What that leaves can differ from the calculated gap. On HfO₂ H₂O removes a better-held molecule of the layer in about 10^-5 s (C₂H₅O* + H₂O → EtOH + OH*, +0.2 eV). What that leaves can differ from the calculated gap. By rev-vdW-DF2, on Cu(111) it doesn't stay. By optB88-vdW, on Cu(111) it reacts too slowly to stay.", "without the inhibitor": "By r²SCAN+rVV10, on Cu(111) the precursor is taken up by reacting (Hf(NEtMe)₄ → C₁₂H₃₁HfN₄* + H*, by C–H scission), at about 10^4 s⁻¹. On Cu(111) that holds only if the H that it loses doesn't return. On HfO₂ the precursor is taken up by reacting (O–H* + Hf(NEtMe)₄ → O–Hf(NEtMe)₃* + HNEtMe), at about 10^4 s⁻¹. Its calculated uptake is within tenfold on the two by all 3 methods. It's over 1 s⁻¹ on both by all 3 methods."}}, "run_times": {"about": "Measured hours of all the calculations that this pair draws on, most of which other records share. A card is a GPU.", "programs": ["dft", "dft", "PET-MAD-S 1.6.0", "dft-python", "simple-dftd3 1.7"], "r²SCAN+rVV10": {"core_hours": 2634.93}, "rev-vdW-DF2": {"core_hours": 306.9}, "optB88-vdW": {"core_hours": 301.82}, "HSE06-D3(BJ)": {"core_hours": 105.0, "card_hours": 0.24}, "ωB97M-V": {"core_hours": 321.23, "card_hours": 0.48}, "searches, and other runs": {"core_hours": 1381.7, "card_hours": 0.42}}}